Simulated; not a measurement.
{"formula": "ScTi2Ni2", "space_group": "P4/mbm", "property": "orbital make-up of the electronic states", "method": {"name": "r²SCAN, with Löwdin's projections of the states", "program": "our DFT code", "known_error": "In our tests on 61 crystals, our DFT code and VASP agreed within 0.05 eV on a centre and 1 point on a share nine times in ten, but another choice of orbitals often changes a share by 10 to 60% of itself, and typically moves a centre by 0.1 eV, or by 0.3 for an early metal's d and 0.7 for a metal's p."}, "notes": ["Our DFT code projects the states on free atoms' orbitals, made orthogonal by Löwdin's method, and our own script averages over energy, so counts and shares are approximate.", "A shell's centre is the mean energy of the middle 80% of its filled states, over all its element's atoms, and its marks are the means around their 10% and 90% points. Its count includes its share of the bonds, so a formally empty shell has one too.", "Energies are from the Fermi level, and states are counted down to −12 eV, or −17 for Sc 3d and Ti 3d. A shell may have gaps between its marks, so its centre is a mean and needn't be a level. Weight in a distant band can pull a mark far out, and the centre too.", "Densities of states are of both spins, and are converged to about 5%, except beside narrow peaks and in dips. Those at the Fermi level are averaged over about 0.1 eV, so beside a steep edge they take in its tail.", "The rest of the states lies in shells that aren't named, such as most elements' outer s, or in no orbital, as between the atoms. Most metals' empty p shells aren't projected on, so their neighbours' counts and shares take in part of that weight.", "The d shell of Sc is wide enough to take in part of the neighbours' states, so its weight in the filled states and at the Fermi level can be too high."], "caution": "The crystal's structure or ground state is in some doubt; see the notes after the results.", "structure": {"cell": {"a": 7.13, "c": 2.996}, "sites": [["Sc", "2a", 0, 0, 0], ["Ti", "4h", 0.1615, 0.6615, 0.5], ["Ni", "4g", 0.3733, 0.8733, 0]], "relaxed_in": "r²SCAN", "starting_structure": "a calculated one from the Alexandria database"}, "values": {"filled_shells": {"Sc 3d": {"electrons_per_atom": 1.9, "centre_eV": -1.6, "lower_mark_eV": -3.6, "upper_mark_eV": -0.2}, "Ti 3d": {"electrons_per_atom": 3.0, "centre_eV": -1.79, "lower_mark_eV": -3.6, "upper_mark_eV": -0.3}, "Ni 3d": {"electrons_per_atom": 8.8, "centre_eV": -2.43, "lower_mark_eV": -3.4, "upper_mark_eV": -1.4}}, "states_at_the_fermi_level_per_eV_per_atom": 0.85, "mean_states_per_eV_per_atom_in_ranges_from_the_fermi_level": {"−1.5 to 0 eV": 0.9, "−0.3 to 0 eV": 0.91, "0 to 0.3 eV": 0.96, "0 to 1.5 eV": 1.33}, "shares_at_the_fermi_level_percent": {"Ti 3d": 40, "Sc 3d": 27, "Ni 3d": 18, "the rest": 15}, "states_at_the_fermi_level_per_eV_per_atom_of_its_element": {"Sc 3d": 1.14, "Ti 3d": 0.85, "Ni 3d": 0.38}}, "ground_state": {"method": "r²SCAN", "program": "our DFT code", "energy_above_hull_meV_per_atom": 105, "magnetic_order": "ferromagnetic", "kind_of_order_is_decided_in_this_method": false}, "notes_on_the_results": {"notes": ["Within 1.5 eV of the Fermi level the density of states, per eV and atom and averaged over about 0.1 eV, is highest (1.86) at +0.85 eV. Within 1.5 eV of the Fermi level it is lowest (0.57) at −1.10 eV.", "The remaining notes are on the crystal's structure and ground state.", "The magnetic order is undecided, since the lowest states are too close to rank with confidence. DFT often gives a metal weak moments that the real one lacks, so this one's may not be real."]}, "run_times": {"this_property": ["Our DFT code, r²SCAN single point with density of states (10 atoms, 300 k-points, 1,782-point k-mesh for the density of states, spin-polarised): 48 s on 16 vCPUs (Intel Xeon)."]}}